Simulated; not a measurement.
{"what": "the F 1s, Si 2p and O 1s XPS lines at a defect", "defect": "a dangling bond on Si, backed by one Ge, one O and one Si", "passivant": "F", "place": "0.6 Å into the Si₀.₇₅Ge₀.₂₅ from interface 1, the upper (001) face of Si₀.₇₅Ge₀.₂₅ under SiO₂", "stack": "HfO₂/SiO₂ on Si₀.₇₅Ge₀.₂₅(001)", "series": ["XPS lines: one dangling bond's passivants (at H102, a dangling bond on Si, backed by one Ge, one O and one Si) in a stack of HfO₂/SiO₂ on Si₀.₇₅Ge₀.₂₅(001), by the passivant", "XPS lines: F on the dangling bonds in a stack of HfO₂/SiO₂ on Si₀.₇₅Ge₀.₂₅(001)", "XPS lines: F, at the dangling bond that H102 leaves in a stack of HfO₂/SiO₂ on Si(001), and in stacks of the same bonding, by the channel's share of Ge"], "model": "The clean cell has 289 atoms and is 10.9 × 10.9 Å in the plane. It repeats 16 Å of Si₀.₇₅Ge₀.₂₅, 6 Å of amorphous SiO₂, 10 Å of amorphous HfO₂ and 6 Å of amorphous SiO₂, with no vacuum. The cell is a periodic stack of 16 Å of Si₀.₇₅Ge₀.₂₅(001), at Si's r²SCAN lattice in the plane, and 10 Å of amorphous HfO₂, of about 9.5 g/cm³, with 6 Å of amorphous SiO₂ between them on each side. The alloy is ordered, and its outermost plane on each face is all Si. The channel's two faces have 24 Si–O and 4 Si–H bonds, and 2 Si–Si between their own atoms. The film has just enough oxygen to close every shell. The learned potentials NEP89 and PET-MAD melted the film and cooled it over about 160 ps, with restraints that kept the faces' chosen bonds, the layers and a small dipole, and kept it from crystallising. It was chosen from several such quenches for a clean gap and a weak field in the channel, in r²SCAN, as HfO₂/SiO₂ on Si(001), whose elements were then changed. r²SCAN made and undid 12 defects in it, to let it settle, and relaxed its atoms and its period. A real interface has many local structures, and this is only one model.", "method": "XPS binding energies by ΔSCF in VASP 6.6.1, with plane waves to 420 eV and PAW potentials, in the screened hybrid HSE06, the meta-GGA r²SCAN and the GGA PBEsol, each self-consistent. A binding energy is the total energy with one core electron taken from one atom, less the ground state's, with the atoms held. The valence electrons relax about the hole. The hole is spherical and has no spin, and the other core electrons are frozen, so there are no multiplets, spin–orbit splittings, satellites or widths. The structures were relaxed beforehand in our DFT code's HSE06. The runs have the one k-point (¼, ¼, ¼). The electron leaves the cell, and the hole's periodic images are removed by this study's own solution of Komsa and Pasquarello's model, with the layers' calculated optical permittivities. That leaves a lone hole at its nearest interface, with the thick layer on each side going on for ever, and with any layer of under 8.5 Å between them as it is. No layer has free carriers. The defect has the lowest form that a search found near its site, from starts that were built by rule or proposed by learned potentials. It's named as it was built, and its bonds show what it became. Only a few of the added and near atoms have a hole. Most near ones were picked for a bond to an added atom or for the largest change of their potential in our DFT code, so they aren't typical. Each charge has the spin that a search for lower electronic states found in our DFT code, and keeps it with the hole. Of the charges that stayed at the defect, those given are up to three that HSE06 has lowest as the Fermi level crosses the gap of Si₀.₇₅Ge₀.₂₅, with the one at its top, and the neutral one of a bare O vacancy. None under −4 was tried, and those over +4 only for some impurities and added protons. The defect's own images are removed by that model too, with static permittivities, and its cell is lined up with the clean stack at the far atoms. The PAW files are F, Ge_d_GW, H, Hf_sv_GW, O and Si_GW. VASP's warning from BRMIX comes once, as a charged cell's run starts from neutral atoms' densities, and is harmless there. Where mixing didn't settle, a run went on by direct minimisation, and any error from FEXCP is that first try's.", "known_errors": "Against measurements, this study's HSE06 values (r²SCAN's at metals) were off on average by 0.32 eV (28.4%) in 55 shifts of atoms at interfaces or defects (with the right sign in 50 of the 51 of 0.3 eV or more), 0.33 eV (12.1%) in 16 shifts between layers (with the right sign in 16 of the 16 of 0.3 eV or more) and 0.42 eV (42% of a typical shift of 1 eV) in 38 lines counted from another element's or from a metal's Fermi level. Our marks are 25% with nine right signs in ten for each of the first two groups, and 0.5 eV for the third. By those, the first misses. Without GeO₂'s values, whose miss led us to change Ge's PAW file, the first group was 0.29 eV (26.6%) off, and the first misses. 49 more measured values have no calculated one. A measured peak's assignment to a bonding is itself often inferred, and some were measured on another shell, as Ga's and Ge's 3d. Of the shifts in the first two groups, Si's 36 were 0.20 eV (10.8%) off; O's 12 were 0.50 eV (32.1%) off. As a test of the frozen core, HSE06's shifts between gas molecules were set against all-electron ΔSCF in PySCF: F 1s was, on average over 9 shifts, 0.05 eV (3%) off, mostly too large; Si 2p was, on average over 5 shifts, 0.26 eV (12%) too large; O 1s was, on average over 15 shifts, 0.02 eV (1%) off. In r²SCAN, a cell of twice the area moved six shifts in three clean stacks by up to 0.04 eV (4% of a shift of 1 eV), and a 4 × 4 mesh of k-points by up to 0.01. A shift between two layers includes this model's interface dipole. Its error can only be judged from the band offsets, which have the functional's own error too. In our DFT code's HSE06 its barrier for holes from amorphous HfO₂ into amorphous SiO₂, as a mean over its interfaces, is 0.54 eV (53%) under the median of 2 laboratories' measurements. Over this study's defects the size checks average 0.02, 0.03 and 0.07 eV at charges 0, ±1 and ±2 (about 9, 3 and 6% of the initial-state changes), though far-reaching forms have none. At ±3 and ±4, where few have one, the correction for the defect's images averages 0.4 eV (25%). No higher charge has one, so those are the least sure. ", "notes": ["A hole and its periodic images can pull an empty level under the filled ones, and the lowest state then has electrons in that level, which sudden photoemission need not put there. Where that happened or was likely, or the run didn't settle, the value is instead that of the state which direct minimisation reaches from the ground state's orbitals, with no empty bands, of which VASP warns. That is so in r²SCAN and PBEsol for O212 in the clean stack, O247 in the clean stack and O142 in the clean stack."], "conventions": "A shift is positive where the binding energy is higher, and counts from a layer's mean line in the clean stack: Si 2p from that of the Si₀.₇₅Ge₀.₂₅ and O 1s from that of the amorphous SiO₂ between interfaces 1 and 2. A mean line is that of the layer's regular inner atoms, with their mean initial state and the mean screening of up to three of them. A shift's initial-state part is that of the core's Kohn–Sham level in the ground state, and its final-state part is the rest, which comes from how the hole is screened. Each binding energy is calculated as a difference from the same line in a gas, and put on an absolute scale by the measured F 1s at 694.23 eV in HF (as given in Huang, J. Chem. Theory Comput., 20, 7990, 2024), Si 2p at 107.3 eV in SiH₄ (as given in Ozaki, arXiv:1607.05544, 2016) and O 1s at 539.9 eV in H₂O (as given in Huang, J. Chem. Theory Comput., 20, 7990, 2024). A shift uses no measured value. The valence edge of Si₀.₇₅Ge₀.₂₅ is its bulk's, at the layer's middle in the clean stack, in each functional's own bands, and a crystal's includes spin–orbit coupling. Its distance from this cell's last filled level is our DFT code's, with r²SCAN's for PBEsol. A measurement from the Fermi level is higher by that level's height over the edge. An IAO charge is an atom's charge in our DFT code's intrinsic atomic orbitals, in HSE06, without the hole. Atoms keep their numbers in the clean stack. A depth counts from the plane that divides two layers, which an interface's own atoms can lie on either side of. Interface 1 is the upper (001) face of Si₀.₇₅Ge₀.₂₅ under SiO₂. Interface 2 is the first interface of SiO₂ with HfO₂. Interface 3 is the second interface of SiO₂ with HfO₂. Interface 4 is the lower (001) face of Si₀.₇₅Ge₀.₂₅ under SiO₂. Added atoms follow the last. A change is an atom's binding energy with the defect, less its own in the clean stack. Places in Å count from the defect's centre, with z across the layers.", "mean_lines_of_the_clean_stack": [{"line": "Si 2p", "layer": "Si₀.₇₅Ge₀.₂₅", "inner_atoms": 48, "of_which_a_hole_counts_in_the_mean": 1, "shift_eV": "the zero", "Si 2p binding energy from the valence edge of Si₀.₇₅Ge₀.₂₅, eV": {"HSE06": 99.41, "r²SCAN": 99.54, "PBEsol": 99.83}, "standard_deviation_of_their_initial_state_shifts_in_PBEsol_eV": 0.08, "slope_of_the_layer's_initial_state_shifts_along_z_in_PBEsol_eV_per_nm": 0.04, "part of the line that is screening by the other layers, in the continuum model, eV": 0.02}, {"line": "Si 2p", "layer": "amorphous SiO₂ between interfaces 1 and 2", "inner_atoms": 9, "of_which_a_hole_counts_in_the_mean": 3, "shift_eV": {"HSE06": 3.74, "r²SCAN": 3.82, "PBEsol": 3.44}, "Si 2p binding energy from the valence edge of Si₀.₇₅Ge₀.₂₅, eV": {"HSE06": 103.14, "r²SCAN": 103.36, "PBEsol": 103.27}, "standard_deviation_of_their_initial_state_shifts_in_PBEsol_eV": 0.21, "slope_of_the_layer's_initial_state_shifts_along_z_in_PBEsol_eV_per_nm": -0.34, "part of the line that is screening by the other layers, in the continuum model, eV": -0.55}, {"line": "O 1s", "layer": "amorphous SiO₂ between interfaces 1 and 2", "inner_atoms": 14, "of_which_a_hole_counts_in_the_mean": 3, "shift_eV": "the zero", "O 1s binding energy from the valence edge of Si₀.₇₅Ge₀.₂₅, eV": {"HSE06": 532.23, "r²SCAN": 532.53, "PBEsol": 532.67}, "standard_deviation_of_their_initial_state_shifts_in_PBEsol_eV": 0.16, "slope_of_the_layer's_initial_state_shifts_along_z_in_PBEsol_eV_per_nm": -0.34, "part of the line that is screening by the other layers, in the continuum model, eV": -0.55}, {"line": "O 1s", "layer": "amorphous HfO₂", "inner_atoms": 27, "of_which_a_hole_counts_in_the_mean": 3, "shift_eV": {"HSE06": -1.34, "r²SCAN": -1.39, "PBEsol": -1.31}, "O 1s binding energy from the valence edge of Si₀.₇₅Ge₀.₂₅, eV": {"HSE06": 530.89, "r²SCAN": 531.14, "PBEsol": 531.36}, "standard_deviation_of_their_initial_state_shifts_in_PBEsol_eV": 0.23, "slope_of_the_layer's_initial_state_shifts_along_z_in_PBEsol_eV_per_nm": 0.02, "part of the line that is screening by the other layers, in the continuum model, eV": 0.01}, {"line": "Si 2p", "layer": "amorphous SiO₂ between interfaces 3 and 4", "inner_atoms": 8, "of_which_a_hole_counts_in_the_mean": 3, "shift_eV": {"HSE06": 3.93, "r²SCAN": 4.02, "PBEsol": 3.61}, "Si 2p binding energy from the valence edge of Si₀.₇₅Ge₀.₂₅, eV": {"HSE06": 103.34, "r²SCAN": 103.55, "PBEsol": 103.44}, "standard_deviation_of_their_initial_state_shifts_in_PBEsol_eV": 0.53, "slope_of_the_layer's_initial_state_shifts_along_z_in_PBEsol_eV_per_nm": -0.11, "part of the line that is screening by the other layers, in the continuum model, eV": -0.56}, {"line": "O 1s", "layer": "amorphous SiO₂ between interfaces 3 and 4", "inner_atoms": 16, "of_which_a_hole_counts_in_the_mean": 3, "shift_eV": {"HSE06": 0.05, "r²SCAN": 0.04, "PBEsol": 0.03}, "O 1s binding energy from the valence edge of Si₀.₇₅Ge₀.₂₅, eV": {"HSE06": 532.28, "r²SCAN": 532.57, "PBEsol": 532.7}, "standard_deviation_of_their_initial_state_shifts_in_PBEsol_eV": 0.33, "slope_of_the_layer's_initial_state_shifts_along_z_in_PBEsol_eV_per_nm": -0.11, "part of the line that is screening by the other layers, in the continuum model, eV": -0.55}], "the_same_atoms_in_the_clean_stack": [{"atom": "Si91", "place": "0.6 Å into the Si₀.₇₅Ge₀.₂₅ from interface 1", "bonds_angstrom": {"H102": 1.477, "O97": 1.66, "Si88": 2.32, "Ge81": 2.339}, "iao_charge": 0.69, "Si 2p shift, eV": {"HSE06": 0.95, "r²SCAN": 1.0, "PBEsol": 0.85}, "parts_of_PBEsol's_shift_eV": {"initial_state": 0.25, "final_state": 0.6}}, {"atom": "O97", "place": "0.1 Å into the Si₀.₇₅Ge₀.₂₅ from interface 1", "bonds_angstrom": {"Si94": 1.649, "Si91": 1.66}, "bond_angles_degrees": [144], "iao_charge": -0.89, "O 1s shift, eV": {"HSE06": -1.02, "r²SCAN": -0.99, "PBEsol": -0.98}, "parts_of_PBEsol's_shift_eV": {"initial_state": 0.07, "final_state": -1.05}}], "with_the_defect": [{"charge": "0", "net_spin_moment_mu_B": 0, "Fermi levels at which our DFT code's HSE06 has it lowest of the charges that stayed at the defect, in eV over the valence edge of Si₀.₇₅Ge₀.₂₅ where that layer comes nearest, in a gap of 0.91 eV": [0.0, 0.91], "place": "0.2 Å into the Si₀.₇₅Ge₀.₂₅ from interface 1", "new_bonds_angstrom": {"Si91–F290": 1.6}, "atoms_with_a_hole": [{"atom": "F290", "which": "added", "place": "0.4 Å into the amorphous SiO₂ from interface 1", "bonds_angstrom": {"Si91": 1.601}, "iao_charge": -0.54, "F 1s binding energy from the valence edge of Si₀.₇₅Ge₀.₂₅, eV": {"HSE06": 685.36, "r²SCAN": 685.72, "PBEsol": 685.77}}, {"atom": "Si91", "which": "bonded to the added F", "place": "0.7 Å into the Si₀.₇₅Ge₀.₂₅ from interface 1", "bonds_angstrom": {"F290": 1.601, "O97": 1.648, "Si88": 2.312, "Ge81": 2.328}, "iao_charge": 1.13, "Si 2p shift, eV": {"HSE06": 1.88, "r²SCAN": 1.92, "PBEsol": 1.7}, "parts_of_PBEsol's_shift_eV": {"initial_state": 0.96, "final_state": 0.74}, "change_eV": {"HSE06": 0.94, "r²SCAN": 0.92, "PBEsol": 0.85}, "parts_of_PBEsol's_change_eV": {"initial_state": 0.71, "final_state": 0.14}}, {"atom": "O97", "which": "2.1 Å from the defect's centre", "place": "0.1 Å into the Si₀.₇₅Ge₀.₂₅ from interface 1", "bonds_angstrom": {"Si91": 1.648, "Si94": 1.66}, "bond_angles_degrees": [142], "iao_charge": -0.89, "O 1s shift, eV": {"HSE06": -0.84, "r²SCAN": -0.82, "PBEsol": -0.83}, "parts_of_PBEsol's_shift_eV": {"initial_state": 0.22, "final_state": -1.05}, "change_eV": {"HSE06": 0.18, "r²SCAN": 0.17, "PBEsol": 0.16}, "parts_of_PBEsol's_change_eV": {"initial_state": 0.15, "final_state": 0.01}}], "near_atoms_angstrom": {"F290": [0.44, 0.36, 0.56], "Si91": [-0.44, -0.36, -0.56], "O97": [-1.51, -1.44, 0.06], "Ge81": [1.12, -1.52, -1.85], "Si88": [-1.63, 1.3, -1.65], "O129": [-1.33, 0.34, 2.5], "O272": [0.6, -1.6, 2.56], "Si217": [-0.85, -1.07, 3.13], "O101": [2.58, -2.27, 0.88], "Si175": [-1.56, 1.93, 2.67], "Si94": [-2.63, -2.59, -0.38], "O107": [-2.45, 2.5, 1.43], "Si90": [2.18, -3.07, -0.46], "O205": [-0.13, 2.69, 2.68], "O103": [2.03, 3.11, 1.13], "Si119": [2.12, -2.19, 2.43], "Ge80": [-3.03, -0.09, -3.02], "Ge73": [-0.3, -2.93, -3.17], "Si275": [0.82, 3.8, 1.98]}, "PBEsol's initial-state changes of the near atoms' lines, with no hole, eV": {"Si91 2p": 0.71, "O97 1s": 0.15, "Ge81 2p": 0.01, "Si88 2p": -0.01, "O129 1s": -0.11, "O272 1s": -0.09, "Si217 2p": -0.06, "O101 1s": -0.01, "Si175 2p": -0.04, "Si94 2p": 0.09, "O107 1s": -0.01, "Si90 2p": 0.03, "O205 1s": -0.05, "O103 1s": -0.05, "Si119 2p": -0.03, "Ge80 2p": 0.03, "Ge73 2p": 0.02, "Si275 2p": -0.03}}], "agreement_of_the_functionals_on_the_changes": {"margin": 0.1, "all methods": {"on_each_atom's_sign": {"agree": 2, "disagree": 0}, "on_each_pair's_order": {"agree": 1, "disagree": 0}}, "r²SCAN against HSE06": {"on_each_atom's_sign": {"agree": 2, "disagree": 0}, "on_each_pair's_order": {"agree": 1, "disagree": 0}, "mean_difference": -0.015, "mean_absolute_difference_as_percent_of_the_mean_size": 2.7, "mean_absolute_difference_in_changes_between_atoms_as_percent_of_their_mean_size": 1.3}, "PBEsol against HSE06": {"on_each_atom's_sign": {"agree": 2, "disagree": 0}, "on_each_pair's_order": {"agree": 1, "disagree": 0}, "mean_difference": -0.055, "mean_absolute_difference_as_percent_of_the_mean_size": 9.8, "mean_absolute_difference_in_changes_between_atoms_as_percent_of_their_mean_size": 9.2}}, "median minutes for one hole on 32 CPUs, with each functional starting from the last one's orbitals": {"PBEsol": 14.1, "r²SCAN": 11.5, "HSE06": 70.8}, "run_times": ["single points of the ground state in VASP, in PBEsol, then r²SCAN, then HSE06, 2 runs (289 atoms): 5,301 to 6,548 s each on 32 vCPUs (AMD EPYC).", "single points with a core hole in VASP, in PBEsol, then r²SCAN, then HSE06, 21 runs (289 atoms): 3,747 to 10,759 s each on 32 vCPUs (AMD EPYC, Intel Xeon).", "single points with a core hole and no empty bands in VASP, from PBEsol's ground state, in PBEsol, then r²SCAN, 3 runs (289 atoms): 1,570 to 3,064 s each on 32 vCPUs (AMD EPYC, Intel Xeon)."]}